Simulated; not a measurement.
{"formula": "Fe3Ni4Ga", "space_group": "I4/mmm", "property": "magnetic ground state among collinear orders", "method": {"name": "r²SCAN", "program": "dft", "known_error": "On metals of V to Ni other than oxides and halides in our tests, it told rightly whether a magnet has a net moment or is an antiferromagnet in 82 of 96, made strong magnets' net moments 14% too large on average, and gave moments to 13 of 22 that have no magnetic order. Its competing phases and elements may have used any of our builds. Put on one zero, their energies agreed within 0.13 meV per atom in nine of ten, but about one magnetic run in fifty ended in another state."}, "notes": ["The moments are spins alone, and a site's is that within a sphere whose radius is about 0.4 of its atom's shortest bond.", "A label such as Fe1 counts that element's sites, in the structure's order.", "Moments that are too large can reverse the polarisation's sign, as they do in iron.", "r²SCAN puts the magnetic metals Cr, Fe and Co too low in energy beside many of their compounds, so one that has been made can seem unstable, most of all where that element is among its competing phases.", "In our tests r²SCAN made most magnetic metals' net moments too large, a few by over half. A weak moment can be several times too large, and even a large one may not be real."], "caution": "Some of these results are doubtful; see the notes after them.", "structure": {"cell": {"a": 3.628, "c": 13.883}, "sites": [["Fe", "2a", 0, 0, 0], ["Fe", "4e", 0, 0, 0.2517], ["Ni", "8g", 0, 0.5, 0.1238], ["Ga", "2b", 0, 0, 0.5]], "relaxed_in": "r²SCAN", "starting_structure": "a calculated one from the Alexandria database"}, "values": {"magnetic_order": "ferromagnetic", "kind_of_order_is_decided_in_this_method": true, "net_moment_μB_per_formula_unit": 11.18, "magnetisation_T": 1.43, "site_moments_μB": {"Fe1": 2.97, "Fe2": 3.03, "Ni": 0.69, "Ga": -0.05}, "spin_polarisation_at_fermi_level_percent": -40, "list_of_orders": [{"order": "parallel spins", "energy_meV_per_magnetic_atom": 0}, {"order": "spins opposed in none of the Fe2–Fe2 pairs at 2.57 Å, half of the Fe1–Fe2 pairs at 3.49 Å and none of the Fe1–Fe1 pairs at 3.63 Å", "energy_meV_per_magnetic_atom": 38}, {"order": "spins opposed in none of the Fe2–Fe2 pairs at 2.57 Å, all of the Fe1–Fe2 pairs at 3.49 Å and none of the Fe1–Fe1 pairs at 3.63 Å", "energy_meV_per_magnetic_atom": 83}, {"order": "spins opposed in all of the Fe2–Fe2 pairs at 2.57 Å, all of the Fe1–Fe2 pairs at 3.49 Å and none of the Fe1–Fe1 pairs at 3.63 Å", "energy_meV_per_magnetic_atom": 119}]}, "ground_state": {"method": "r²SCAN", "program": "dft", "energy_above_hull_meV_per_atom": 24}, "notes_on_the_results": {"notes": ["By their coarse meshes of k-points, the list's energies can be several meV off.", "The polarisation is averaged over about 0.1 eV, and is negative since it favours the minority spin.", "This is the lowest state found from 12 collinear starts. The list's distances and energies, per Fe or Ni atom, are from rougher runs with fewer k-points, on the structure relaxed from parallel spins. With the two compared states relaxed and with the full k-points, the best other state lies 36 meV per Fe or Ni atom higher. The list leaves out further states, from +107 up."]}}